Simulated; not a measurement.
{"formula": "LiGaCl4", "space_group": "P2_1/c", "property": "Seebeck coefficient against doping and temperature", "of": {"carriers": "holes"}, "method": {"name": "Boltzmann equation at a constant relaxation time, on r²SCAN's bands with spin–orbit coupling", "program": "The DFT code and BoltzTraP2 26.3.1", "known_error": "In our only tests with gaps over 1 eV in r²SCAN, on three oxides and TiCoSb, whose gaps reach 2.2 eV, it fell short of all 14 measured coefficients, typically by a third. Our checks add no k-points between the lines that a note describes, so a value can occasionally be off by several times what they show, above all where many bands cross near an edge, as in a supercell."}, "notes": ["Each mass is that of one parabolic band with as many holes and the same conductivity or Seebeck coefficient.", "The values without an axis are for grains of all orientations side by side. In so low a symmetry the axes are the conductivity's principal ones, which are found anew at each doping and temperature.", "While one sign of carrier conducts, the coefficient depends on how the relaxation time changes with energy, and not on its length. The second set of values has scattering in proportion to the density of states, which in doped crystals missed measurements by more, nearly always falling short, and sometimes had the wrong sign.", "Doping only moves the Fermi level in the static crystal's bands, which is crude at 10²¹ per cm³. Phonon drag and polarons are left out, and whether the crystal can be so doped or so heated isn't calculated.", "The remaining notes are on the crystal's structure and ground state.", "The gap of a halide in r²SCAN is typically 25 to 35% too narrow, by our tests."], "caution": "Some of these results are doubtful; see the notes after them.", "values": {"net_doping_per_cm3": [1e+18, 1e+19, 1e+20, 1e+21], "seebeck_coefficient_microvolt_per_K": {"300 K": [735, 537, 342, 166], "600 K": [818, 619, 421, 226], "900 K": [853, 655, 457, 259]}, "seebeck_coefficient_with_scattering_by_density_of_states_microvolt_per_K": {"300 K": [642, 444, 251, 94], "600 K": [757, 559, 362, 173], "900 K": [812, 614, 416, 222]}, "seebeck_coefficient_by_axis_microvolt_per_K": {"best conducting": {"300 K": [714, 516, 323, 164], "600 K": [822, 624, 426, 234], "900 K": [855, 656, 458, 260]}, "second": {"300 K": [753, 554, 357, 167], "600 K": [811, 613, 415, 216], "900 K": [846, 647, 449, 250]}, "third": {"300 K": [762, 564, 367, 171], "600 K": [null, null, null, null], "900 K": [null, null, null, null]}}, "conductivity_over_relaxation_time_1e18_per_ohm_m_s": {"300 K": [0.0036, 0.036, 0.35, 3.0], "600 K": [0.0023, 0.023, 0.22, 2.1], "900 K": [0.0016, 0.016, 0.16, 1.5]}, "conductivity_over_relaxation_time_by_axis_1e18_per_ohm_m_s": {"best conducting": {"300 K": [0.0051, 0.051, 0.49, 4.2], "600 K": [0.003, 0.03, 0.3, 2.8], "900 K": [0.0022, 0.022, 0.22, 2.1]}, "second": {"300 K": [0.0046, 0.046, 0.45, 3.8], "600 K": [0.0029, 0.029, 0.29, 2.6], "900 K": [0.002, 0.02, 0.2, 1.9]}, "third": {"300 K": [0.0012, 0.012, 0.12, 1.1], "600 K": [null, null, null, null], "900 K": [null, null, null, null]}}, "fermi_level_below_the_valence_band_top_eV": {"300 K": [-0.16, -0.1, -0.04, 0.03], "600 K": [-0.38, -0.27, -0.15, -0.02], "900 K": [-0.63, -0.45, -0.27, -0.09]}, "conductivity_mass_in_electron_masses": {"300 K": [7.7, 7.8, 8.0, 9.4], "600 K": [12, 12, 13, 14], "900 K": [17, 17, 18, 19]}, "seebeck_mass_in_electron_masses": {"300 K": [6.5, 6.5, 6.6, 7.1], "600 K": [6.2, 6.2, 6.1, 6.0], "900 K": [5.4, 5.4, 5.4, 5.2]}, "highest_power_factor_over_relaxation_time_1e10_W_per_m_K2_s": {"300 K": 8.3, "600 K": 11, "900 K": 10}, "doping_at_that_power_factor_per_cm3": {"300 K": 1e+21, "600 K": 1e+21, "900 K": 1e+21}, "seebeck_coefficient_at_that_power_factor_microvolt_per_K": {"300 K": 166, "600 K": 226, "900 K": 259}, "gap_of_these_bands_eV": 5.17}, "structure": {"cell": {"a": 7.026, "b": 6.546, "c": 12.919, "beta": 92.95}, "sites": [["Li", "4e", 0.1488, 0.019, 0.3683], ["Ga", "4e", 0.2987, 0.1734, 0.6021], ["Cl", "4e", 0.0699, 0.1894, 0.1903], ["Cl", "4e", 0.1871, 0.6358, 0.0674], ["Cl", "4e", 0.3096, 0.1819, 0.9509], ["Cl", "4e", 0.432, 0.6767, 0.8086]], "relaxed_in": "r²SCAN", "starting_structure": "a calculated one from the Materials Project"}, "ground_state": {"method": "r²SCAN", "program": "dft", "energy_above_hull_meV_per_atom": 0, "magnetic_order": "none"}, "notes_on_the_results": {"notes": ["The holes are so heavy that they may hop rather than move in bands, which the calculation assumes.", "The bands have a gap of 5.17 eV, against a gap of 5.19 eV without spin–orbit coupling.", "The sums count the calculated bands' states within 1.2 eV of the band edges, with BoltzTraP2's limit on the Fermi function's argument (fd._FD_XMAX) set to 60. For the second set, our script finds the mean squared velocity at each energy in bins of 0.005 meV, on up to eight randomly shifted k-meshes.", "BoltzTraP2 interpolated the bands from 458 k-points that symmetry leaves distinct, and misses further points near the edges by about 1 meV. The crystal's lattice planes lie up to 12.9 Å apart, so each k-point near a band edge was put on a line of 16 across the zone, at right angles to those planes. As a check, the sums were repeated with lines of half as many, and with a Fourier series that is smoother from one line to the next, each time with other random shifts. That changes the given tables of Seebeck coefficients and conductivities by 5% or less, with a coefficient's size taken as at least 86 μV/K and at most 500. Any that it changes by over 5%, or doesn't give, is null, as is an axis's coefficient wherever its conductivity is. So is any mass or power factor that rests on one, or itself changes by over 10%, or whose best doping isn't settled.", "The highest power factor is sought among the dopings of 10¹⁷ to 10²¹ per cm³ that give the coefficient the carriers' own sign, and leave the Fermi level within 0.5 eV of the gap. At 300, 600 and 900 K it is still rising at one of those limits."]}, "run_times": {"this_property": ["r²SCAN+SOC single point with band energies, 3 runs (24 atoms, 18 k-points): from 24 s (bands at 26 k-points) to 43 s (bands at 63 k-points) on 16 vCPUs (AMD EPYC), summing to 1.8 min.", "r²SCAN+SOC single point with band energies, 2 runs (24 atoms, 18 k-points): 1.9 min (bands at 182 k-points) and 3.3 min (bands at 181 k-points) on 16 vCPUs (Intel Xeon).", "BoltzTraP2, band interpolation and Boltzmann transport, 3 runs (24 atoms, 30 bands): from 43 s (234 irreducible k-points) to 62 s (458 irreducible k-points) on 4 vCPUs (AMD EPYC), summing to 2.6 min.", "Together these used 2.0 vCPU-hours."]}}